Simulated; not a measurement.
{"formula": "Mg2CdS3", "space_group": "Fdd2", "property": "a calculation that gave no result", "of": {"calculation": "a search for hops in a learned potential", "settings": {"ion": "S", "by": "interstitial"}}, "method": {"name": "a search for hops in a learned potential, for the crystal as relaxed in r²SCAN", "program": "UPET 0.3.1, and the DFT code"}, "notes": ["The remaining notes are on the crystal's structure and ground state.", "The gap in r²SCAN is typically 20 to 30% too narrow, by our tests."], "structure": {"cell": {"a": 8.102, "b": 24.308, "c": 11.464}, "sites": [["Mg", "8a", 0, 0, 0], ["Mg", "8a", 0, 0, 0.4994], ["Mg", "16b", 0.0008, 0.166, 0.4989], ["Cd", "16b", 0.0007, 0.3319, 0.4992], ["S", "16b", 0.0003, 0.2464, 0.3703], ["S", "16b", 0.0077, 0.0814, 0.8751], ["S", "16b", 0.0073, 0.4171, 0.8775]], "relaxed_in": "r²SCAN", "starting_structure": "a calculated one from the Alexandria database"}, "ground_state": {"method": "r²SCAN", "program": "dft", "energy_above_hull_meV_per_atom": 21, "magnetic_order": "none"}, "notes_on_the_results": {"notes": ["No barrier is given for interstitial S, since the search in the learned potential failed to reach the saddle of a hop that may decide the barrier, and a second search, in PET-OMat, gave no sound path either. So DFT had no sound path to calculate. The search ran in the learned potential PET-MAD, in a supercell of 72 atoms that repeats every 11.5 Å, with the crystal's lattice held. The interstitial and its saddles were then relaxed again in a cell of 288 atoms (20.7 Å), whose energies are given. The potential has no notion of charge. The interstitial can rest in several forms. Form A is a pair of S atoms 2.12 Å apart that share one S1 site. Form B, which is 0.02 eV higher, is a pair of S atoms 2.11 Å apart that share one S3 site. Form C, which is 0.03 eV higher, is a pair of S atoms 2.12 Å apart that share one S1 site. Form D, which is 0.02 eV higher, is a pair of S atoms 2.12 Å apart that share one S3 site. Form E, which is 0.04 eV higher, is a pair of S atoms 2.12 Å apart that share one S3 site. Form F, which is 0.03 eV higher, is a pair of S atoms 2.12 Å apart that share one S1 site. Form G, which is 0.06 eV higher, is a pair of S atoms 2.11 Å apart that share one S2 site. Form H, which is 0.17 eV higher, is a pair of S atoms 2.12 Å apart that share one S1 site. Energies are counted from the interstitial's lowest form. The interstitial's lowest hops are one from form A to form H, of 1.47 Å, with its saddle at 0.30 eV; one from form C to form H, of 1.46 Å, at 0.31 eV; one from form B to form E, of 1.45 Å along b, at 0.33 eV; one from form D to form E, of 1.45 Å, at 0.36 eV; one from form A to form F, of 1.47 Å, at 0.36 eV. Of 80 candidate hops, 69 were followed to a saddle, and 45 of those proved to be several hops in a row. The search dropped 2 of the 80 beforehand, for lying over about 5 eV halfway or for sliding to another resting place. As the potential relaxes them, without DFT, the hops that it followed to a saddle cross the crystal along ⟨101⟩ at 0.63 eV, which is at best an upper limit. That figure doesn't count as a value. Halfway along, and roughly relaxed by the potential in the smaller cell, 2 hops whose saddles weren't reached lie at 0.66 eV and 0.73 eV. The search broke down there, so that is no result. The search was then repeated with PET-OMat as the potential. As the potential relaxes them, without DFT, the hops that it followed to a saddle cross the crystal along ⟨101⟩ at 0.58 eV, which is at best an upper limit. That figure doesn't count as a value. Halfway along, and roughly relaxed by the potential in the smaller cell, one hop whose saddle wasn't reached lies at 0.56 eV. The search broke down there, so that is no result. Its band had its highest image at 10.48 eV when given up, which is no result either. Every barrier, place, length and energy here, but the perfect crystal's, comes from structures that the learned potential relaxed and DFT didn't. Fixed settings of the search for hops, unless a run says otherwise: BFGS relaxes the defect's forms to 0.015 eV/Å or for 150 steps, whichever comes first. Each hop is first relaxed halfway along, in up to 5 of the roomiest ways past the atoms in between. Only hops that may bear on a barrier, and a few more, get a band, by one of those ways. Another way gets one only if its middle lies below that band's top, so a lower way can be missed. A band starts with 5 to 9 images between its ends, and has springs of 1 eV/Å² and the improved tangent. FIRE moves it to 0.3 eV/Å or for 25 steps, and then, with its top image climbing and looser limits for the others, to 0.04 eV/Å or for 80 steps. A band that passes a resting place is split there. A top image that hasn't settled is then moved on its own, by BFGS. A hop is given up if its ends relax to other places, if over 0.12 eV/Å is left on its top image, or if an atom jumps over 2.2 Å between images. In a larger cell BFGS relaxes each form and saddle to 0.01 eV/Å or for 110 steps, with a saddle kept from moving along its unstable mode, or along its band if none is found. It counts as lost there if its fastest atom's distance to one of its 4 nearest neighbours changes by over 0.3 Å. Any band still running 120 minutes into the search is stopped, and so is any relaxation at 180 minutes. Fixed settings of the denser bands in PET-MAD: up to 12 hops that still have no saddle, and may decide the easiest path or the barrier that was asked for, get such bands from two starts, and keep the lower. Those have 7 to 35 images between their ends, whatever number the run has set, and springs of 5 eV/Å². FIRE moves them whole for up to 250 steps, and only then do their top images climb, by BFGS. They are given up 220 minutes into the search, and in this potential the search's other two limits on time are 180 minutes longer than usual. Within one search, any second potential only recalculates the energies, with no atom moved, and its figures aren't given here."]}, "run_times": {"this_calculation": ["The learned potential PET-MAD, relaxations and nudged elastic bands for an interstitial's hops, then single points of the smaller cell in PET-OMat (73 atoms, at least 69 paths, minima and saddles relaxed again with 289 atoms): 4.1 h on 16 vCPUs (AMD EPYC).", "The learned potential PET-OMat, relaxations and nudged elastic bands for an interstitial's hops, then single points of the smaller cell in PET-MAD (73 atoms, at least 64 paths, minima and saddles relaxed again with 289 atoms): 2.6 h on 16 vCPUs (AMD EPYC).", "Together these used 107 vCPU-hours."]}}